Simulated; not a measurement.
{"formula": "Au13Ga2", "space_group": "P-1", "property": "electric field gradients and quadrupole couplings", "method": {"name": "r²SCAN", "program": "dft", "known_error": "These runs use's own PAW data, which differ from the ground state's."}, "notes": ["The gradients are for atoms at rest. Vzz is the tensor's principal value of largest size. A coupling is the size of eQVzz/h, for the isotope's tabulated quadrupole moment Q (Stone, IAEA, INDC(NDS)-0833, 2021). A site's number counts its element's sites in the structure's order.", "Spin–orbit coupling is left out, which can move the gradients at and beside Au. In our tests it moved some heavy elements' by next to nothing, and Bi's in Bi₂Se₃ by over half."], "caution": "Some of these results are doubtful; see the notes after them.", "structure": {"cell": {"a": 6.786, "b": 7.083, "c": 7.16, "alpha": 64.04, "beta": 62.97, "gamma": 68.27}, "sites": [["Au", "1a", 0, 0, 0], ["Au", "2i", 0.1094, 0.1342, 0.5101], ["Au", "2i", 0.1496, 0.5718, 0.2306], ["Au", "2i", 0.1816, 0.3158, 0.0013], ["Au", "2i", 0.3493, 0.3618, 0.5508], ["Au", "2i", 0.3538, 0.8779, 0.2079], ["Au", "2i", 0.4561, 0.7963, 0.814], ["Ga", "2i", 0.2188, 0.7053, 0.6811]], "relaxed_in": "r²SCAN", "starting_structure": "a calculated one from the Alexandria database"}, "values": {"sites": {"Au1": {"Vzz_1e21_V_per_m2": -14.3, "asymmetry": 0.19, "Vzz_axis": "at 21° to its shortest bond (to Au)", "isotope": "197Au", "quadrupole_coupling_size_MHz": 189, "highest_NQR_line_MHz": 95.0}, "Au2": {"Vzz_1e21_V_per_m2": 15.3, "asymmetry": 0.38, "Vzz_axis": "at 39° to its shortest bond (to Ga)", "isotope": "197Au", "quadrupole_coupling_size_MHz": 202, "highest_NQR_line_MHz": 103}, "Au3": {"Vzz_1e21_V_per_m2": -10.8, "asymmetry": 0.58, "Vzz_axis": "towards a neighbouring Au", "isotope": "197Au", "quadrupole_coupling_size_MHz": 143, "highest_NQR_line_MHz": 75.2}, "Au4": {"Vzz_1e21_V_per_m2": 12.7, "asymmetry": 0.35, "Vzz_axis": "at 40° to its shortest bond (to Ga)", "isotope": "197Au", "quadrupole_coupling_size_MHz": 168, "highest_NQR_line_MHz": 85.8}, "Au5": {"Vzz_1e21_V_per_m2": -16.3, "asymmetry": 0.49, "Vzz_axis": "at 90° to its shortest bond (to Ga)", "isotope": "197Au", "quadrupole_coupling_size_MHz": 216, "highest_NQR_line_MHz": 112}, "Au6": {"Vzz_1e21_V_per_m2": -3.93, "asymmetry": 0.91, "Vzz_axis": "at 46° to its shortest bond (to Au)", "isotope": "197Au", "quadrupole_coupling_size_MHz": 51.9, "highest_NQR_line_MHz": 29.3}, "Au7": {"Vzz_1e21_V_per_m2": 13.6, "asymmetry": 0.98, "isotope": "197Au", "quadrupole_coupling_size_MHz": 180, "highest_NQR_line_MHz": 104}, "Ga": {"Vzz_1e21_V_per_m2": 2.59, "asymmetry": 0.85, "isotope": "69Ga", "quadrupole_coupling_size_MHz": 10.7, "highest_NQR_line_MHz": 5.96}}}, "ground_state": {"method": "r²SCAN", "program": "dft", "energy_above_hull_meV_per_atom": 34, "magnetic_order": "none"}, "notes_on_the_results": {"notes": ["At Au6, a coarser mesh of k-points changes the gradient by 9%.", "By Löwdin's projections in the DFT code, Au1's d orbitals hold 9.76 electrons, and dxy + dx²−y² − (dxz + dyz)/2 − dz² is +0.02, with z along the axis of Vzz; Au2's d orbitals hold 9.72 electrons, and dxy + dx²−y² − (dxz + dyz)/2 − dz² is +0.02, with z along the axis of Vzz; Au5's d orbitals hold 9.71 electrons, and dxy + dx²−y² − (dxz + dyz)/2 − dz² is +0.01, with z along the axis of Vzz. These counts move charge from anions to cations, so they compare only between sites with like neighbours, and to about 0.03 electron. A positive imbalance makes Vzz more positive, but uneven p orbitals, which aren't counted, often outweigh it.", "The gradient at Au1, Au2, Au3, Au4, Au5, Au6 and Au7 is less sure than the known error says. Those of linear gold(I) were 11 to 38% too small, and those of square-planar gold(III) up to 1.9 mm/s off, most of all where the measured one is near zero.", "At Ga, a coarser mesh of k-points may change the gradient by up to a quarter, or by 0.04 × 10²¹ V/m² where it is small.", "Where the asymmetry is near 1, Vzz's sign and axis say little."]}, "run_times": {"this_property": ["r²SCAN single point with electric field gradients (15 atoms, 720 k-points): 2.3 min on 16 vCPUs (Intel Xeon).", "r²SCAN single point with electric field gradients on a coarser k-mesh as a check (15 atoms, 392 k-points): 2.9 min on 16 vCPUs (Intel Xeon).", "r²SCAN single point (15 atoms, 392 k-points): 36 s on 16 vCPUs (AMD EPYC).", "Together these used 93 vCPU-minutes."]}}